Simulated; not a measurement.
{"formula": "BaCuCmTe3", "space_group": "Cmcm", "property": "band gap and magnetic moments under pressure", "method": {"name": "r²SCAN+rVV10, from cells of slightly less and more volume with the shape and atoms relaxed, at 0 K", "program": "dft", "known_error": "In our tests of r²SCAN on nine mostly stiff crystals without moments, the gap's dE/d ln V was on average 1.0 eV from the measured one and its dE/dP 7 meV per GPa, though a soft crystal's error per GPa can be many times that, and those tests say nothing of a magnet's slopes."}, "notes": ["The slopes leave out spin–orbit coupling, which can change them.", "The remaining notes are on the crystal's structure and ground state.", "Nearly all the compounds of Cm from which the hull is built are copies of like elements' compounds, so a missing competing phase is likelier than usual.", "Without spin–orbit coupling, a narrow gap in r²SCAN+rVV10 of a compound of Sb, Te, Hg or Tl can be too wide as well as too narrow.", "With spin–orbit coupling a gap in r²SCAN+rVV10 is usually too narrow, so it needn't be nearer the real one than the gap without.", "r²SCAN+rVV10 can choose the wrong magnetic order, or give one to a crystal that really has none."], "structure": {"cell": {"a": 4.446, "b": 14.802, "c": 11.515}, "sites": [["Ba", "4c", 0, 0.2516, 0.25], ["Cu", "4c", 0, 0.5335, 0.25], ["Cm", "4a", 0, 0, 0], ["Te", "4c", 0, 0.9305, 0.25], ["Te", "8f", 0, 0.361, 0.5649]], "relaxed_in": "r²SCAN+rVV10", "starting_structure": "a guess, made by putting other elements into another crystal's structure, with its cell estimated from like compounds, by learned potentials and a fit to DFT's volumes"}, "values": {"gap_slope_with_pressure_meV_per_GPa": -57.1, "gap_slope_with_log_volume_eV": 2.28, "least_direct_gap_slope_with_log_volume_eV": 1.06, "log_moment_slope_with_log_volume": 0.02, "hydrostatic_bulk_modulus_GPa": 40.0}, "ground_state": {"method": "r²SCAN+rVV10", "program": "dft", "energy_above_hull_meV_per_atom": 0, "band_gap_eV": 0.8, "band_gap_with_spin_orbit_eV": 0.56, "magnetic_order": "antiferromagnetic"}, "notes_on_the_results": {"notes": ["With 2% less and more volume (steps of 0.02 in ln V), and the shape and atoms relaxed, in the same magnetic order, the pressure changes by +0.84 and −0.76 GPa, which is a bulk modulus of 40.0 GPa. Each 1% of volume changes a by 0.27%, b by 0.43% and c by 0.30%.", "The r²SCAN+rVV10 gap changes by −47 meV when squeezed and by +44 meV when stretched, so dE/d ln V is 2.28 eV and dE/dP is −57.1 meV per GPa.", "The least direct gap changes by −23 meV when squeezed and by +20 meV when stretched, so its dE/d ln V is 1.06 eV and its dE/dP is −26.5 meV per GPa.", "The integral of the spin density's size, which is 1.19 μB per atom, changes by −0.04% when squeezed and by +0.03% when stretched, so d ln m/d ln V is 0.02."]}, "run_times": {"this_property": ["r²SCAN+rVV10 relaxation in a fixed cell, 6 runs (12 atoms, 120 k-points, spin-polarised): from 49 s (1 step) to 4.5 min (6 steps) on 16 vCPUs, summing to 16 min.", "r²SCAN+rVV10 single point with band energies, 3 runs (12 atoms, 120 k-points, bands at 71 k-points, spin-polarised): 49 s to 1.9 min each on 16 vCPUs, summing to 4.1 min.", "Together these used 5.5 vCPU-hours."]}}